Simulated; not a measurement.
{"formula": "BaCaTe2", "space_group": "R-3m", "property": "Seebeck coefficient against doping and temperature", "of": {"carriers": "holes"}, "method": {"name": "Boltzmann equation at a constant relaxation time, on HSE06's bands with spin–orbit coupling, as our own script fitted them to its levels and r²SCAN's", "program": "The DFT code and BoltzTraP2 26.3.1", "known_error": "In our only tests with gaps over 1 eV in r²SCAN, on three oxides and TiCoSb, whose gaps reach 2.2 eV, it fell short of all 14 measured coefficients, typically by a third."}, "notes": ["Each mass is that of one parabolic band with as many holes and the same conductivity or Seebeck coefficient.", "The values without an axis are for grains of all orientations side by side.", "While one sign of carrier conducts, the coefficient depends on how the relaxation time changes with energy, and not on its length. The second set of values has scattering in proportion to the density of states, which in doped crystals missed measurements by more, nearly always falling short, and sometimes had the wrong sign.", "The highest power factor is sought among the dopings of 10¹⁷ to 10²¹ per cm³ that give the coefficient the carriers' own sign, and leave the Fermi level within 0.5 eV of the gap.", "Doping only moves the Fermi level in the static crystal's bands, which is crude at 10²¹ per cm³. Phonon drag and polarons are left out, and whether the crystal can be so doped or so heated isn't calculated.", "The remaining notes are on the crystal's structure and ground state.", "The gap in r²SCAN+rVV10 is typically 20 to 30% too narrow, by our tests.", "With spin–orbit coupling a gap in r²SCAN+rVV10 is usually too narrow, so it needn't be nearer the real one than the gap without."], "structure": {"cell": {"a": 4.718, "c": 23.214}, "sites": [["Ba", "3a", 0, 0, 0], ["Ca", "3b", 0, 0, 0.5], ["Te", "6c", 0, 0, 0.2415]], "relaxed_in": "r²SCAN+rVV10", "starting_structure": "a calculated one from the Alexandria database"}, "values": {"net_doping_per_cm3": [1e+18, 1e+19, 1e+20, 1e+21], "seebeck_coefficient_microvolt_per_K": {"300 K": [418, 236, 100, 28], "600 K": [540, 345, 170, 55], "900 K": [604, 407, 220, 81]}, "seebeck_coefficient_with_scattering_by_density_of_states_microvolt_per_K": {"300 K": [326, 149, 55, 4], "600 K": [450, 258, 105, 10], "900 K": [519, 324, 147, 19]}, "seebeck_coefficient_by_axis_microvolt_per_K": {"a": {"300 K": [431, 248, 102, 27], "600 K": [547, 351, 171, 55], "900 K": [608, 410, 222, 83]}, "c": {"300 K": [399, 218, 95, 29], "600 K": [528, 335, 166, 54], "900 K": [598, 402, 218, 76]}}, "conductivity_over_relaxation_time_1e18_per_ohm_m_s": {"300 K": [0.057, 0.55, 5.0, 36], "600 K": [0.051, 0.5, 4.8, 35], "900 K": [0.046, 0.46, 4.4, 33]}, "conductivity_over_relaxation_time_by_axis_1e18_per_ohm_m_s": {"a": {"300 K": [0.05, 0.5, 5.0, 36], "600 K": [0.049, 0.49, 4.7, 35], "900 K": [0.045, 0.45, 4.4, 33]}, "c": {"300 K": [0.07, 0.65, 5.1, 38], "600 K": [0.055, 0.54, 4.8, 36], "900 K": [0.048, 0.47, 4.5, 34]}}, "undoped_seebeck_coefficient_microvolt_per_K": {"900 K": -293}, "undoped_seebeck_coefficient_with_scattering_by_density_of_states_microvolt_per_K": {"900 K": -71}, "undoped_seebeck_coefficient_by_axis_microvolt_per_K": {"a": {"900 K": -298}, "c": {"900 K": -283}}, "undoped_conductivity_over_relaxation_time_1e18_per_ohm_m_s": {"900 K": 6e-05}, "undoped_conductivity_over_relaxation_time_by_axis_1e18_per_ohm_m_s": {"a": {"900 K": 6e-05}, "c": {"900 K": 6.2e-05}}, "undoped_carriers_of_each_sign_per_cm3": {"900 K": 510000000000000.0}, "fermi_level_below_the_valence_band_top_eV": {"300 K": [-0.05, 0.01, 0.12, 0.41], "600 K": [-0.18, -0.05, 0.1, 0.4], "900 K": [-0.33, -0.15, 0.05, 0.38]}, "conductivity_mass_in_electron_masses": {"300 K": [0.49, 0.51, 0.56, 0.77], "600 K": [0.56, 0.56, 0.59, 0.8], "900 K": [0.61, 0.61, 0.64, 0.84]}, "seebeck_mass_in_electron_masses": {"300 K": [0.56, 0.61, 0.77, 0.92], "600 K": [0.72, 0.73, 0.79, 0.93], "900 K": [0.79, 0.79, 0.82, 0.94]}, "highest_power_factor_over_relaxation_time_1e10_W_per_m_K2_s": {"300 K": 5.0, "600 K": 14, "900 K": 26}, "doping_at_that_power_factor_per_cm3": {"300 K": 9e+19, "600 K": 2e+20, "900 K": 3e+20}, "seebeck_coefficient_at_that_power_factor_microvolt_per_K": {"300 K": 105, "600 K": 130, "900 K": 138}, "gap_of_these_bands_eV": 1.88}, "ground_state": {"method": "r²SCAN+rVV10", "program": "dft", "energy_above_hull_meV_per_atom": 25, "magnetic_order": "none"}, "notes_on_the_results": {"notes": ["The bands are r²SCAN's, corrected by a fit to HSE06's own levels at 56 k-points. Near the edges the fit misses a point that is left out of it by about 2 meV, on average.", "The bands have a gap of 1.88 eV, against a gap of 1.57 eV in r²SCAN with spin–orbit coupling.", "Within 0.3 eV of their top, the valence bands have maxima at Γ (one valley) and at Γ (one valley, 0.06 eV lower).", "The sums count the calculated bands' states within 1.2 eV of the band edges, with BoltzTraP2's limit on the Fermi function's argument (fd._FD_XMAX) set to 60. For the second set, our script finds the mean squared velocity at each energy in bins of 0.005 meV, on up to eight randomly shifted k-meshes.", "BoltzTraP2 interpolated the bands from 196 k-points that symmetry leaves distinct, and misses further points near the edges by about 1 meV. As a check, the sums were repeated with those further points in the interpolation, with other random shifts. That changes the given tables of Seebeck coefficients and conductivities by 5% or less, with a coefficient's size taken as at least 86 μV/K and at most 500.", "The undoped values hang on the gap, and the coefficient above all on the assumption that electrons and holes have the same relaxation time. At 900 K they hold only for a perfect crystal, since a real one's defects can outnumber so few carriers. At 300 and 600 K so few carriers cross the gap that they aren't given."]}, "run_times": {"this_property": ["r²SCAN single point, 2 runs (4 atoms): 5 s (64 k-points) and 7 s (256 k-points) on 4 vCPUs (AMD EPYC).", "r²SCAN single point with band energies, 2 runs (4 atoms, 64 k-points): 5 s (bands at 9 k-points) and 10 s (bands at 48 k-points) on 4 vCPUs (AMD EPYC).", "r²SCAN+SOC single point with band energies, 3 runs (4 atoms, 64 k-points): from 11 s (bands at 8 k-points) to 19 s (bands at 35 k-points) on 4 vCPUs (Intel Xeon), summing to 44 s.", "r²SCAN+SOC single point with band energies, 2 runs (4 atoms, 64 k-points): 10 s (bands at 102 k-points) and 11 s (bands at 99 k-points) on 16 vCPUs (AMD EPYC).", "Gaussian-process model of a hybrid's correction to the bands, 3 runs: 1 to 2 s each on 4 vCPUs (AMD EPYC), summing to 4 s.", "HSE06+SOC single point with band energies, 2 runs (4 atoms, 32 k-points, light settings): 42 s (bands at 20 k-points) and 57 s (bands at 28 k-points) on 16 vCPUs (AMD EPYC).", "BoltzTraP2, band interpolation and Boltzmann transport, 2 runs (4 atoms, 4 bands): 12 s (236 irreducible k-points) and 13 s (196 irreducible k-points) on 4 vCPUs (Intel Xeon).", "BoltzTraP2, band interpolation and search for valleys (4 atoms, 4 bands, 196 irreducible k-points): 3 s on 4 vCPUs (AMD EPYC).", "Together these used 39 vCPU-minutes."]}}